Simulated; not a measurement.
{"formula": "Pd4Cu3As", "space_group": "I4/mmm", "property": "optical response and colour of a metal", "method": {"name": "r²SCAN", "program": "dft", "known_error": "In our tests on 21 metals, its reflectance near 633 nm missed the measured one by 4 percentage points in the median, but by 19 to 28 in copper, TiN and AuAl₂, and in an earlier test by 38 in VN."}, "notes": ["The spectrum is that of independent particles, without local fields or spin–orbit coupling. The free electrons' damping isn't calculated, but taken as 0.1 eV. The transitions between bands are smeared by 0.1 eV, and their lifetimes, which would smooth peaks and dips, are left out.", "A reflectance is a flat surface's at normal incidence, and the colour is that of its mirror reflection in daylight. They and ε are means over polarisations. The film is free-standing and has that mean ε, and the sunlight is AM1.5G. The sphere is far smaller than the wavelength, and a value for a range is a mean over photon energy.", "r²SCAN puts the filled d bands of Cu too high, so any transitions from them begin too low, in a true metal by some tenths of an eV.", "The lowest plasmon is taken as the first energy at which ε₁ rises through zero with an ε₂ under 2, or under 5 if that zero is sharp."], "structure": {"cell": {"a": 4.389, "c": 11.351}, "sites": [["Pd", "8g", 0, 0.5, 0.1238], ["Cu", "2a", 0, 0, 0], ["Cu", "4e", 0, 0, 0.246], ["As", "2b", 0, 0, 0.5]], "relaxed_in": "r²SCAN", "starting_structure": "a calculated one from the Alexandria database"}, "values": {"unscreened_plasma_energy_of_free_electrons_eV": 5.15, "least_unscreened_plasma_energy_over_polarisations_eV": 4.53, "polarisation_of_plasmon_and_onset": "across c", "lowest_plasmon_eV": null, "interband_onset_eV": null, "reflectance_percent": {"450 nm": 52, "550 nm": 62, "633 nm": 64, "650 nm": 63}, "permittivity_at_633_nm": {"ε1": -8.0, "ε2": 22}, "interband_ε2": {"0.5 eV": 46, "0.75 eV": 36, "1 eV": 40, "1.25 eV": 29, "1.5 eV": 25, "2 eV": 21, "3 eV": 9.4, "5 eV": 6.9}, "plasmonic_quality_−ε1/ε2_at_633_nm": 0.36, "colour_CIELAB": {"L*": 83, "a*": -2, "b*": 9, "C*": 9}, "sunlight_absorbed_by_an_opaque_piece_percent": 37, "daylight_through_a_10_nm_film_percent": 25, "width_of_hyperbolic_range_eV": 0.0, "absorption_of_a_small_sphere_in_water_um2_per_um3": {"400 to 700 nm": 20, "700 to 1350 nm": 4.7}, "mean_interband_ε2_from_800_to_2500_nm": 34}, "ground_state": {"method": "r²SCAN", "program": "dft", "energy_above_hull_meV_per_atom": 41, "magnetic_order": "none"}, "notes_on_the_results": {"notes": ["The free electrons' plasma energy is 5.15 eV (5.4 across c and 4.5 along c). The plasmon is given for light polarised across c, where the crystal conducts best. That polarisation's ε₁ first rises through zero at 4.41 eV, but with an ε₂ of 6.7 that is too damped to count as a plasmon. That polarisation has no plasmon up to 24 eV.", "For light polarised across c, the ε₂ of the transitions between bands is already over 1 at 0.3 eV, the lowest energy that is looked at, so no onset is given.", "At 633 nm, depending on the polarisation, it reflects 66% across c and 60% along c, a contrast of 6 points.", "The absorption of a small sphere of it in water has no strong, clear peak between 0.5 and 5 eV, but rises to 60 μm² per μm³ by 5 eV. The sphere's plasmon needs ε₁ near −3.5 and a small ε₂.", "From 4.95 eV to 5.87 eV, ε₁ is negative for one polarisation and positive for another, and that is the widest of several such stretches. But to count as hyperbolic it has to be larger in size than ε₂ in both, and no such range is 0.05 eV wide. Within that stretch it comes nearest at 5.24 eV, where ε is −0.86 + 6.4i across c and 1.7 + 5.7i along c."]}, "run_times": {"this_property": ["r²SCAN single point with independent-particle optics (8 atoms, 576 k-points, 129 bands, k·p interpolation between the k-points): 2.1 min on 4 vCPUs (Intel Xeon)."]}}